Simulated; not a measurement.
{"formula": "CuHg2AlS4", "space_group": "I-4", "property": "point defect", "of": {"defect": "Hg on Cu's site"}, "method": {"name": "HSE06 supercell at one k-point, with the atoms held where r²SCAN left them after a search in PBEsol, and corrected for its size", "program": "VASP 6.6.1, with our DFT code for the band gap and the permittivities, and pydefect 0.10.1 for the correction"}, "notes": ["Only the nearest neighbours are listed, so longer bonds may be left out.", "A shallow level's depth isn't the hybrid's own, since the model takes its mass and permittivity from the study in r²SCAN.", "The remaining notes are on the crystal's structure and ground state.", "r²SCAN puts Cu's and Ag's filled d levels too high, so such a compound's gap is typically 0.6 to 1.1 eV too narrow, and can close."], "caution": "Some of these results are doubtful; see the notes after them.", "structure": {"cell": {"a": 5.648, "c": 10.938}, "sites": [["Cu", "2a", 0, 0, 0], ["Hg", "2b", 0, 0, 0.5], ["Hg", "2c", 0, 0.5, 0.25], ["Al", "2d", 0, 0.5, 0.75], ["S", "8g", 0.2057, 0.2531, 0.8745]], "relaxed_in": "r²SCAN", "starting_structure": "a calculated one from the Alexandria database"}, "values": {"host_band_gap_eV": 1.33, "stable_charges": [1, 0], "further_charges_may_be_stable": true, "transition_levels": [{"charges": "+1/0", "above_valence_band_eV": 1.33, "below_conduction_band_eV": 0.0, "kind": "shallow donor"}]}, "ground_state": {"method": "r²SCAN", "program": "our DFT code", "energy_above_hull_meV_per_atom": 16, "magnetic_order": "none"}, "notes_on_the_results": {"notes": ["Charges from +1 to −1 were calculated, in a supercell of 48 atoms whose images lie 10.5 Å apart. There, at one mean-value k-point, away from Γ, VASP relaxed seven defect structures with PBEsol, and then, with r²SCAN, the best at each charge that the defect held. A relaxation stops, often at its first step in the second functional, once it is predicted to gain under 4 meV more in the first or 8 meV in the second, and that gain is counted. One that runs out of steps may have up to 50 meV left. The size correction (after Kumagai and Oba) uses a static permittivity of 14.1 to 19.0 by axis, from our DFT code's perturbation theory with r²SCAN. That functional gives this crystal a direct gap of only 0.50 eV, so the permittivity is a rough one, from a coarse k-mesh that avoids the points of high symmetry.", "VASP then ran HSE06 on two of the defect's structures and on the perfect cell, with the atoms held. Those are the states that were stable in r²SCAN or might become so, and the hybrid hasn't tested any other charge. The valence-band top is the perfect cell's highest level, moved by r²SCAN's step from its k-point to the true top, and the gap of 1.3 eV is HSE06's by our DFT code. These values leave out spin–orbit coupling, which narrows the ground state's gap by 0.03 eV.", "As the Fermi level rises through the gap, the defect's charge goes from +1 to 0. (+1/0) is shallow: no deeper state of its electron was found, and a hydrogen-like model with a calculated band mass of 0.14 free-electron masses binds it by under 0.01 eV. No negative state was found to be stable in the gap.", "Counting from the valence-band top, the study from r²SCAN's energies, in the same gap, has (+1/0) shallow, under 0.01 eV from the conduction-band bottom by a hydrogen-like model.", "At a charge of +1, it has 4 S at 2.54 Å, where Cu had 4 S at 2.30 Å.", "In HSE06 some of the charge is in a band at a charge of 0, so that state is left out.", "At a charge of −1 the extra electrons spread widely from each of the search's usual starting structures that settled in PBEsol, whose conduction band lies too low. So two distorted starting structures were relaxed again at a k-point where that band lies 0.50 eV higher. The lowest structure that kept those electrons localised wasn't the best at that charge back at the usual k-point. A DX centre isn't ruled out.", "These further numbers aren't settled. A state at a charge of 0 isn't counted, since some of the charge is in a band. If it is counted, then by HSE06's own states, at +1 and 0, (+1/0) lies 0.72 eV inside the conduction band. The energy of so spread an electron depends on the cell. At its one k-point, the perfect crystal's lowest empty level lies 1.00 eV above the conduction-band bottom, and the electron gains up to 0.12 eV by exchange with itself."], "on_the_method": {"known_error": "This sort of defect wasn't checked systematically, but donors' levels deeper than 0.1 eV were 0.3 eV from measured ones on average, and anion vacancies' 0.5 eV."}}, "run_times": {"this_property": ["Our DFT code, r²SCAN single point (8 atoms, 4×4×4 k-mesh): 11 s on 4 vCPUs (Intel Xeon Platinum 8259CL).", "Our DFT code, HSE06 single point with band energies (8 atoms, 5×5×5 k-mesh, bands at 1 k-point): 36 s on 16 vCPUs (AMD EPYC).", "Our DFT code, r²SCAN single point with band energies (8 atoms, 5×5×5 k-mesh, bands at 4 k-points): 7 s on 4 vCPUs (Intel Xeon).", "Our DFT code, r²SCAN DFPT permittivity and Born charges with their ground state (8 atoms, 4×4×4 k-mesh): 10 min on 4 vCPUs (Intel Xeon Platinum 8259CL).", "Our DFT code, r²SCAN DFPT Γ-point phonons with their ground state (8 atoms, 4×4×4 k-mesh): 30 min on 4 vCPUs (Intel Xeon Platinum 8259CL).", "pydefect, finite-size charge corrections, 8 runs: 2 to 5 s each on 4 vCPUs (Intel Xeon), summing to 26 s.", "Its runs, timed or not, include those on the perfect crystal, and the semilocal search for the defect's structures."]}}